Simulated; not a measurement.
{"formula": "BeS", "space_group": "F-43m", "property": "Bader charges", "method": {"name": "r²SCAN, with Bader's analysis of the density", "program": "our DFT code", "known_error": "In our tests on over 100 crystals, our DFT code's and VASP's mean charges of an element differed by 0.01 e in the median, and by about 0.3 e at most, in perchlorates, where our DFT code's match a calculation with all the electrons."}, "notes": ["A Bader charge is not an oxidation state: in a salt it's usually smaller, and in an alloy it also counts how the atoms share the space.", "Our own script averages the atoms' charges, and gives any maximum of the density on a bond between two like atoms of a non-metal or metalloid to those atoms.", "The remaining notes are on the crystal's structure and ground state.", "The gap in r²SCAN is typically 20 to 30% too narrow, by our tests."], "structure": {"cell": {"a": 4.869}, "sites": [["Be", "4a", 0, 0, 0], ["S", "4c", 0.25, 0.25, 0.25]], "relaxed_in": "r²SCAN", "starting_structure": "a measured one from the Crystallography Open Database"}, "values": {"mean_charges_e": {"Be": 1.67, "S": -1.67}, "mean_basin_volumes_Å3": {"Be": 2.0, "S": 26.9}}, "ground_state": {"method": "r²SCAN", "program": "our DFT code", "energy_above_hull_meV_per_atom": 0, "magnetic_order": "none"}, "run_times": {"this_property": ["Our DFT code, r²SCAN single point with Bader charges (2 atoms, 11×11×11 k-mesh): 2 s on 4 vCPUs (Intel Xeon)."]}}